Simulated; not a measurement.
{"formula": "La8FeCo2", "space_group": "C2/m", "property": "relaxed structure and formation energy", "method": {"name": "r²SCAN", "program": "dft", "known_error": "On magnetic metals in our tests, it missed measured formation enthalpies by 0.08 eV per atom and volumes by 2% on average. Its competing phases and elements may have used any of our builds. Put on one zero, their energies agreed within 0.13 meV per atom in nine of ten, but about one magnetic run in fifty ended in another state."}, "notes": ["A learned potential took the relaxation's first steps, and DFT finished it. No distortion of lower symmetry was looked for, except any that an order of spins or orbitals brings, so the crystal may be unstable against one.", "The hull is built from a list of measured and predicted phases of these elements, in the same method. Most of those were relaxed by a learned potential and then loosely by DFT, which in a few left the potential's cell as it was.", "In our tests the cohesive energies of 22 transition metals missed by 0.4 eV per atom on average, and a compound carries its elements' errors in proportion.", "The states at the Fermi level are averaged over about 0.1 eV.", "A label such as La1 counts that element's sites, in the structure's order.", "Our list of phases has no other structure of this formula, so none was compared.", "r²SCAN puts the magnetic metals Cr, Fe and Co too low in energy beside many of their compounds, so one that has been made can seem unstable, most of all where that element is among its competing phases. In our tests, the formation energies of CoSb, Co₂P, Zr₂Co, HfCo₂, FeGe, FeSi and Cr₃Si lay about 0.1 to 0.2 eV per atom above measured ones, but those of Pt's alloys with Cr or Fe (CrPt₃, FePt, FePt₃ and Fe₃Pt) lay about as far below.", "r²SCAN can give a metal moments that are too large, or that the real one lacks, and can choose the wrong order."], "structure": {"cell": {"a": 13.086, "b": 7.328, "c": 7.257, "beta": 90.38}, "sites": [["La", "4i", 0.2034, 0, 0.8815], ["La", "4i", 0.2815, 0, 0.4057], ["La", "8j", 0.0332, 0.2452, 0.2584], ["Fe", "2a", 0, 0, 0], ["Co", "4i", 0.1196, 0, 0.5554]], "relaxed_in": "r²SCAN", "before_relaxation": {"source": "a calculated one from the Alexandria database", "space_group": "C2/m", "cell": {"a": 12.981, "b": 7.258, "c": 7.294, "beta": 90.66}, "sites": [["La", "4i", 0.2035, 0, 0.8836], ["La", "4i", 0.2855, 0, 0.4041], ["La", "8j", 0.0356, 0.2479, 0.2586], ["Fe", "2a", 0, 0, 0], ["Co", "4i", 0.1122, 0, 0.5568]]}}, "values": {"formation_energy_eV_per_atom": 0.116, "energy_above_hull_meV_per_atom": 178, "cohesive_energy_eV_per_atom": 4.03, "band_gap_eV": 0.0, "states_at_fermi_level_per_eV_per_atom": 0.94, "unenhanced_sommerfeld_coefficient_mJ_per_K2_per_mol_of_atoms": 2.22, "density_g_per_cm3": 6.13, "volume_Å3_per_atom": 31.63, "magnetic_order": "antiferromagnetic", "kind_of_order_is_decided_in_this_method": true, "net_moment_μB_per_formula_unit": 0.0, "dimensions_of_bonding": 3, "is_polar": false, "nearest_neighbours_Å": {"La–Co": 2.39, "La–Fe": 2.63}, "neighbours": {"La1": "1 Co at 2.60 Å, 1 Fe at 2.80 Å (Co–La–Fe 83°) and 8 La at 3.61 to 4.05 Å", "La2": "1 Co at 2.39 Å and 10 La at 3.61 to 4.00 Å [2 more Co at 3.90 Å]", "La3": "1 Fe at 2.63 Å, 2 Co at 3.02 Å and 10 La at 3.59 to 4.05 Å", "Fe": "6 La (4 at 2.63 and 2 at 2.80 Å) [octahedron, angles 86 to 94°]", "Co": "6 La (1 at 2.39, 1 at 2.60 and 4 at 3.02 Å, the nearest two 93° apart)"}, "shortest_distances_of_other_pairs_Å": {"Co–Co": 3.23, "Fe–Co": 3.6}, "lowest_mixture_of_other_formulas": [{"formula": "La4Co", "space_group": "I4_1/amd", "share_of_atoms": 0.455, "formation_energy_eV_per_atom": -0.05, "structure_is_from": "Alexandria"}, {"formula": "La", "share_of_atoms": 0.364}, {"formula": "FeCo", "space_group": "Pm-3m", "share_of_atoms": 0.182, "formation_energy_eV_per_atom": -0.219, "structure_is_from": "the Materials Project"}], "energy_above_that_mixture_meV_per_atom": 178}, "notes_on_the_results": {"notes": ["The formation energy is relative to double hcp La, ferromagnetic bcc Fe and ferromagnetic fcc Co (lower in r²SCAN than its usual form)."]}, "run_times": {"relaxation_and_ground_state": ["The learned potential PET-OMat, first guess at the structure, which DFT may not use (11 atoms): 8 s on 4 vCPUs (Intel Xeon).", "r²SCAN single point, 2 runs (11 atoms): 43 s (90 k-points, light settings) and 60 s (36 k-points, spin-polarised) on 4 vCPUs (Intel Xeon).", "r²SCAN single point, 21 runs (spin-polarised): from 14 s (11 atoms, 90 k-points, light settings) to 6.4 min (22 atoms, 128 k-points) on 16 vCPUs, summing to 20 min.", "r²SCAN relaxation, 11 runs: from 17 s (11 atoms, 120 k-points, 5 steps) to 2.4 min (11 atoms, 90 k-points, spin-polarised, 10 steps) on 16 vCPUs (AMD EPYC), summing to 19 min.", "r²SCAN single point with band energies, 2 runs (22 atoms, 128 k-points, bands at 121 k-points, spin-polarised): 2.9 to 3.0 min each on 16 vCPUs.", "Together these used 12 vCPU-hours."]}}